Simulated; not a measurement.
{"formula": "La2CoGaSb", "space_group": "P4/mmm", "property": "orbital make-up of the electronic states", "method": {"name": "r²SCAN+rVV10, with Löwdin's projections of the states", "program": "our DFT code", "known_error": "In our tests on 61 crystals, our DFT code and VASP agreed within 0.05 eV on a centre and 1 point on a share nine times in ten, but another choice of orbitals often changes a share by 10 to 60% of itself, and typically moves a centre by 0.1 eV, or by 0.3 for an early metal's d and 0.7 for a metal's p."}, "notes": ["Our DFT code projects the states on free atoms' orbitals, made orthogonal by Löwdin's method, and our own script averages over energy, so counts and shares are approximate.", "A shell's centre is the mean energy of the middle 80% of its filled states, over all its element's atoms, and its marks are the means around their 10% and 90% points. Its count includes its share of the bonds, so a formally empty shell has one too.", "Energies are from the Fermi level, and states are counted down to −12 eV, or −17 for La 5d, Ga 4s, Ga 4p, Sb 5s and Sb 5p. A shell may have gaps between its marks, so its centre is a mean and needn't be a level. Weight in a distant band can pull a mark far out, and the centre too.", "Densities of states are of both spins, and are converged to about 5%, except beside narrow peaks and in dips. Those at the Fermi level are averaged over about 0.1 eV, so beside a steep edge they take in its tail.", "The rest of the states lies in shells that aren't named, such as most elements' outer s, or in no orbital, as between the atoms. Most metals' empty p shells aren't projected on, so their neighbours' counts and shares take in part of that weight.", "The d shell of La is wide enough to take in part of the neighbours' states, so its weight in the filled states and at the Fermi level can be too high.", "The f shell of La is empty in the free atom, so its count is mixed in from other states, and its weight in the filled states and at the Fermi level depends much on the projection.", "These states are calculated without spin–orbit coupling, which would split Sb 5p.", "The remaining notes are on the crystal's structure and ground state.", "r²SCAN puts the magnetic metals Cr, Fe and Co too low in energy beside many of their compounds, so one that has been made can seem unstable, most of all where that element is among its competing phases."], "values": {"filled_shells": {"La 5d": {"electrons_per_atom": 2.2, "centre_eV": -2.58, "lower_mark_eV": null, "upper_mark_eV": -0.7}, "La 4f": {"electrons_per_atom": 0.3, "centre_eV": -1.68, "lower_mark_eV": -3.1, "upper_mark_eV": -0.6}, "Co 3d": {"electrons_per_atom": 7.9, "centre_eV": -2.15, "lower_mark_eV": -3.0, "upper_mark_eV": -1.4}, "Ga 4s": {"electrons_per_atom": 1.3, "centre_eV": -6.49, "lower_mark_eV": -7.0, "upper_mark_eV": -3.4}, "Ga 4p": {"electrons_per_atom": 1.9, "centre_eV": -2.48, "lower_mark_eV": -4.2, "upper_mark_eV": -0.7}, "Sb 5s": {"electrons_per_atom": 1.6, "centre_eV": -9.1, "lower_mark_eV": -9.4, "upper_mark_eV": -7.7}, "Sb 5p": {"electrons_per_atom": 3.7, "centre_eV": -2.19, "lower_mark_eV": -3.4, "upper_mark_eV": -1.2}}, "states_at_the_fermi_level_per_eV_per_atom": 0.42, "mean_states_per_eV_per_atom_in_ranges_from_the_fermi_level": {"−1.5 to 0 eV": 0.51, "−0.3 to 0 eV": 0.42, "0 to 0.3 eV": 0.48, "0 to 1.5 eV": 0.68}, "shares_at_the_fermi_level_percent": {"La 5d": 46, "Ga 4p": 17, "Co 3d": 12, "Sb 5p": 7, "La 4f": 6, "the rest": 11}, "states_at_the_fermi_level_per_eV_per_atom_of_its_element": {"La 5d": 0.48, "La 4f": 0.059, "Co 3d": 0.25, "Ga 4s": 0.01, "Ga 4p": 0.35, "Sb 5s": 0.009, "Sb 5p": 0.14}}, "structure": {"cell": {"a": 5.247, "c": 4.575}, "sites": [["La", "2e", 0, 0.5, 0.5], ["Co", "1b", 0, 0, 0.5], ["Ga", "1a", 0, 0, 0], ["Sb", "1c", 0.5, 0.5, 0]], "relaxed_in": "r²SCAN+rVV10", "starting_structure": "a calculated one from the Alexandria database"}, "ground_state": {"method": "r²SCAN+rVV10", "program": "our DFT code", "energy_above_hull_meV_per_atom": 148, "magnetic_order": "none"}, "notes_on_the_results": {"notes": ["Part of La 5d lies far down, among the s bands, which pull its lower mark down to −6.2 eV, so that isn't given as a value.", "Within 1.5 eV of the Fermi level the density of states, per eV and atom and averaged over about 0.1 eV, is highest (1.58) at the lower end of that range. Within 1.5 eV of the Fermi level it is lowest (0.14) at −0.65 eV."]}, "run_times": {"this_property": ["Our DFT code, r²SCAN+rVV10 single point with density of states (5 atoms, 392 k-points, 2,366-point k-mesh for the density of states): 71 s on 4 vCPUs (Intel Xeon)."]}}